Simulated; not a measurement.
{"formula": "Ge7Si9", "space_group": "P1", "property": "electric field gradients and quadrupole couplings", "method": {"name": "r²SCAN", "program": "dft", "known_error": "In our tests on 74 crystals, 83 quadrupole couplings of various elements lay typically 10% from the measured ones, and within 25% four times in five, though small ones can be far off."}, "notes": ["The gradients are for atoms at rest. Vzz is the tensor's principal value of largest size. A coupling is the size of eQVzz/h, for the isotope's tabulated quadrupole moment Q (Stone, IAEA, INDC(NDS)-0833, 2021). A site's number counts its element's sites in the structure's order."], "caution": "Some of these results are doubtful; see the notes after them.", "structure": {"cell": {"a": 6.78, "b": 7.827, "c": 13.557, "alpha": 90.01, "beta": 99.57, "gamma": 106.76}, "sites": [["Ge", "1a", 0, 0, 0], ["Ge", "1a", 0.0015, 0.2531, 0.2555], ["Ge", "1a", 0.1215, 0.5346, 0.8435], ["Ge", "1a", 0.1258, 0.2879, 0.0949], ["Ge", "1a", 0.4923, 0.8747, 0.1268], ["Ge", "1a", 0.4906, 0.127, 0.874], ["Ge", "1a", 0.4923, 0.8735, 0.6248], ["Ge", "1a", 0.4969, 0.6277, 0.3798], ["Ge", "1a", 0.6184, 0.1606, 0.2229], ["Ge", "1a", 0.6187, 0.9049, 0.9677], ["Ge", "1a", 0.6229, 0.412, 0.9706], ["Ge", "1a", 0.6242, 0.1624, 0.7174], ["Ge", "1a", 0.6278, 0.6572, 0.2218], ["Ge", "1a", 0.993, 0.5011, 0.5024], ["Si", "1a", 0.003, 0.7542, 0.253], ["Si", "1a", 0.1157, 0.0312, 0.8411], ["Si", "1a", 0.1154, 0.7848, 0.5952], ["Si", "1a", 0.1186, 0.7798, 0.0965], ["Si", "1a", 0.1218, 0.5375, 0.3464], ["Si", "1a", 0.1242, 0.0302, 0.3485], ["Si", "1a", 0.1238, 0.2815, 0.5957], ["Si", "1a", 0.494, 0.1265, 0.3802], ["Si", "1a", 0.494, 0.3795, 0.6253], ["Si", "1a", 0.4971, 0.6265, 0.873], ["Si", "1a", 0.4998, 0.3795, 0.127], ["Si", "1a", 0.6166, 0.4047, 0.4721], ["Si", "1a", 0.621, 0.6556, 0.7192], ["Si", "1a", 0.6255, 0.9124, 0.4704], ["Si", "1a", 0.9918, 0.7533, 0.7489], ["Si", "1a", 0.9965, 0.0027, 0.5023], ["Si", "1a", 0.9983, 0.5058, 0.0015], ["Si", "1a", 0.9989, 0.2509, 0.7496]], "relaxed_in": "r²SCAN", "starting_structure": "a calculated one from the Open Quantum Materials Database"}, "values": {"sites": {"Ge1": {"Vzz_1e21_V_per_m2": -1.88, "asymmetry": 0.85, "Vzz_axis": "at 33° to its shortest bond (to Si)", "isotope": "73Ge", "quadrupole_coupling_size_MHz": 8.91, "highest_NQR_line_MHz": 1.39}, "Ge2": {"Vzz_1e21_V_per_m2": -2.09, "asymmetry": 0.86, "Vzz_axis": "at 25° to its shortest bond (to Si)", "isotope": "73Ge", "quadrupole_coupling_size_MHz": 9.89, "highest_NQR_line_MHz": 1.55}, "Ge3": {"Vzz_1e21_V_per_m2": -0.63, "asymmetry": 0.3, "Vzz_axis": "towards a neighbouring Si", "isotope": "73Ge", "quadrupole_coupling_size_MHz": 3.0, "highest_NQR_line_MHz": 0.496}, "Ge4": {"Vzz_1e21_V_per_m2": -2.45, "asymmetry": 0.92, "Vzz_axis": "at 31° to its shortest bond (to Si)", "isotope": "73Ge", "quadrupole_coupling_size_MHz": 11.6, "highest_NQR_line_MHz": 1.8}, "Ge5": {"Vzz_1e21_V_per_m2": -2.16, "asymmetry": 0.16, "Vzz_axis": "towards a neighbouring Si", "isotope": "73Ge", "quadrupole_coupling_size_MHz": 10.2, "highest_NQR_line_MHz": 1.7}, "Ge6": {"Vzz_1e21_V_per_m2": -1.64, "asymmetry": 0.38, "Vzz_axis": "towards a neighbouring Si", "isotope": "73Ge", "quadrupole_coupling_size_MHz": 7.75, "highest_NQR_line_MHz": 1.28}, "Ge7": {"Vzz_1e21_V_per_m2": 1.58, "asymmetry": 0.37, "Vzz_axis": "towards a neighbouring Ge", "isotope": "73Ge", "quadrupole_coupling_size_MHz": 7.51, "highest_NQR_line_MHz": 1.24}, "Ge8": {"Vzz_1e21_V_per_m2": 1.82, "asymmetry": 0.07, "Vzz_axis": "towards a neighbouring Ge", "isotope": "73Ge", "quadrupole_coupling_size_MHz": 8.61, "highest_NQR_line_MHz": 1.43}, "Ge9": {"Vzz_1e21_V_per_m2": -2.25, "asymmetry": 0.78, "Vzz_axis": "at 22° to its shortest bond (to Si)", "isotope": "73Ge", "quadrupole_coupling_size_MHz": 10.7, "highest_NQR_line_MHz": 1.69}, "Ge10": {"Vzz_1e21_V_per_m2": -2.16, "asymmetry": 0.22, "Vzz_axis": "towards a neighbouring Si", "isotope": "73Ge", "quadrupole_coupling_size_MHz": 10.2, "highest_NQR_line_MHz": 1.7}, "Ge11": {"Vzz_1e21_V_per_m2": 1.91, "asymmetry": 0.22, "Vzz_axis": "towards a neighbouring Ge", "isotope": "73Ge", "quadrupole_coupling_size_MHz": 9.05, "highest_NQR_line_MHz": 1.5}, "Ge12": {"Vzz_1e21_V_per_m2": -1.88, "asymmetry": 0.96, "Vzz_axis": "at 31° to its shortest bond (to Si)", "isotope": "73Ge", "quadrupole_coupling_size_MHz": 8.93, "highest_NQR_line_MHz": 1.37}, "Ge13": {"Vzz_1e21_V_per_m2": -2.14, "asymmetry": 0.91, "Vzz_axis": "at 21° to its shortest bond (to Si)", "isotope": "73Ge", "quadrupole_coupling_size_MHz": 10.2, "highest_NQR_line_MHz": 1.57}, "Ge14": {"Vzz_1e21_V_per_m2": 0.46, "asymmetry": 0.29, "Vzz_axis": "towards a neighbouring Si", "isotope": "73Ge", "quadrupole_coupling_size_MHz": 2.16, "highest_NQR_line_MHz": 0.357}, "Si1": {"Vzz_1e21_V_per_m2": 0.64, "asymmetry": 0.31}, "Si2": {"Vzz_1e21_V_per_m2": 0.74, "asymmetry": 0.96}, "Si3": {"Vzz_1e21_V_per_m2": 0.88, "asymmetry": 0.96}, "Si4": {"Vzz_1e21_V_per_m2": -0.72, "asymmetry": 0.94}, "Si5": {"Vzz_1e21_V_per_m2": -0.78, "asymmetry": 0.2}, "Si6": {"Vzz_1e21_V_per_m2": 0.82, "asymmetry": 0.26}, "Si7": {"Vzz_1e21_V_per_m2": 0.87, "asymmetry": 0.3}, "Si8": {"Vzz_1e21_V_per_m2": 0.82, "asymmetry": 0.07}, "Si9": {"Vzz_1e21_V_per_m2": 0.7, "asymmetry": 0.52}, "Si10": {"Vzz_1e21_V_per_m2": -0.7, "asymmetry": 0.33}, "Si11": {"Vzz_1e21_V_per_m2": -0.164, "asymmetry": 0.55}, "Si12": {"Vzz_1e21_V_per_m2": -0.88, "asymmetry": 0.99}, "Si13": {"Vzz_1e21_V_per_m2": 0.81, "asymmetry": 0.17}, "Si14": {"Vzz_1e21_V_per_m2": -0.67, "asymmetry": 0.96}, "Si15": {"Vzz_1e21_V_per_m2": 0.93, "asymmetry": 0.22}, "Si16": {"Vzz_1e21_V_per_m2": 0.12, "asymmetry": 0.83}, "Si17": {"Vzz_1e21_V_per_m2": -0.82, "asymmetry": 0.44}, "Si18": {"Vzz_1e21_V_per_m2": 0.82, "asymmetry": 0.89}}}, "ground_state": {"method": "r²SCAN", "program": "dft", "energy_above_hull_meV_per_atom": 9, "magnetic_order": "none"}, "notes_on_the_results": {"notes": ["By Löwdin's projections, Ge4's p orbital along the axis of Vzz holds 0.93 electrons, and the two across it 0.91 each on average; Ge5's p orbital along the axis of Vzz holds 0.92 electrons, and the two across it 0.90 each on average; Ge9's p orbital along the axis of Vzz holds 0.93 electrons, and the two across it 0.91 each on average. These counts move charge from anions to cations, so they compare only between sites with like neighbours, and to about 0.03 electron. In our tests an imbalance of under 0.2 electron followed the gradient poorly.", "Where the asymmetry is near 1, Vzz's sign and axis say little.", "The remaining notes are on the crystal's structure and ground state.", "At its size, the gap in r²SCAN is typically 20 to 40% too narrow, by our tests, and can be under half the real one."]}, "run_times": {"this_property": ["r²SCAN single point with electric field gradients (32 atoms, 72 k-points): 50 s on 16 vCPUs (AMD EPYC).", "r²SCAN single point (32 atoms, 72 k-points): 39 s on 16 vCPUs (AMD EPYC).", "Together these used 24 vCPU-minutes."]}}